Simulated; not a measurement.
{"series": "Knocking Al, kicked with any ligands of its own, off bare Al(111), along the normal, after a modification (12 in the cell, or 14.5 per nm²)", "what_changes": "the modifier, and with it the site", "about": "These values are gathered from the members' own records, and the series may have further members that aren't given here. A pair of members is compared in the methods that have both. The methods disagree on it if two put it in opposite orders, each by more than any stated margin, and it's otherwise too close to tell if one is within that margin. Signs are counted likewise. A percentage is null where the mean size is within the margin. Agreement between methods doesn't show that they're right.", "quantities": [{"quantity": "the least kick that takes it off, in eV", "methods_and_checks": ["Molecular dynamics in r²SCAN in VASP, on few k-points, with each threshold found to within 3%. Where surfaces are compared, each has one site, chosen for its few bonds to the host, and beside a foreign atom if any is. It needn't be the easiest site. A group's atoms all get the same velocity, and the threshold for a recoil of just one of them could be quite different. A sample was searched again in other functionals. Three thresholds in r²SCAN were checked against electron-beam damage. A threshold's largest part is the energy to free an atom, which was checked by 24 elements' cohesive energies, without zero-point or spin–orbit terms. In r²SCAN those are a mean of 0.36 eV (6%) off, and the differences between elements 0.51 eV (25%), of which 94% have the right sign. The three thresholds meet the marks that were set beforehand, but those differences miss theirs, of 20%, so a comparison between elemental solids is rough."], "members": [{"member": "added Br: AlBr₃ from atom 63, with 1 bond to Br", "note": "Its own record lists doubts.", "r²SCAN": 0.396}, {"member": "added Cl: Al₂Cl₆ from atom 53, with 1 bond to Cl", "note": "Al₂Cl₇ leaves. Its own record lists doubts.", "r²SCAN": 4.53}, {"member": "added F: AlF from atom 57, with 5 bonds to Al and F", "note": "AlF₂ leaves. Its own record lists doubts.", "r²SCAN": 8.1}, {"member": "added H: AlH from atom 58, with 3 bonds to H", "note": "AlH₄ leaves. Its own record lists doubts.", "r²SCAN": 4.04}, {"member": "added O: Al from atom 48, with 12 bonds to Al and O", "r²SCAN": 9.98}]}, {"quantity": "the frozen removal energy, in eV", "methods_and_checks": ["In VASP, on few k-points. The energy to take the kicked atoms far away with every atom frozen, theirs and the slab's, as single points on the r²SCAN structure. The slab and the free atoms are each neutral, and each the lowest that a few starting spins led to. The other methods start from r²SCAN's electronic states, and only rVV10 has long-range dispersion. Nothing relaxes, so it's more than a desorption energy. It can't be measured."], "members": [{"member": "added Br: AlBr₃ from atom 63, with 1 bond to Br", "note": "Its own record lists doubts.", "r²SCAN": 1.02, "r²SCAN+rVV10": 1.49, "PBEsol": 0.96, "RPBE": 0.09}, {"member": "added Cl: Al₂Cl₆ from atom 53, with 1 bond to Cl", "note": "Its own record lists doubts.", "r²SCAN": 2.62, "r²SCAN+rVV10": 3.35, "PBEsol": 2.48, "RPBE": 1.28}, {"member": "added F: AlF from atom 57, with 5 bonds to Al and F", "note": "Its own record lists doubts.", "r²SCAN": 8.13, "r²SCAN+rVV10": 8.31, "PBEsol": 7.57, "RPBE": 6.52}, {"member": "added H: AlH from atom 58, with 3 bonds to H", "note": "Its own record lists doubts.", "r²SCAN": 4.91, "r²SCAN+rVV10": 5.03, "PBEsol": 4.69, "RPBE": 4.22}, {"member": "added O: Al from atom 48, with 12 bonds to Al and O", "r²SCAN": 8.06, "r²SCAN+rVV10": 8.24, "PBEsol": 7.86, "RPBE": 6.62}], "agreement": {"margin": 0.1, "all methods": {"on_each_member's_sign": {"agree": 4, "disagree": 0, "too_close_to_tell": 1}, "on_each_pair's_order": {"agree": 9, "disagree": 0, "too_close_to_tell": 1}}, "r²SCAN+rVV10 against r²SCAN": {"on_each_member's_sign": {"agree": 5, "disagree": 0}, "on_each_pair's_order": {"agree": 9, "disagree": 0, "too_close_to_tell": 1}, "mean_difference": 0.336, "mean_absolute_difference_as_percent_of_the_mean_size": 6.8, "mean_absolute_difference_in_changes_between_members_as_percent_of_their_mean_size": 7.7}, "PBEsol against r²SCAN": {"on_each_member's_sign": {"agree": 5, "disagree": 0}, "on_each_pair's_order": {"agree": 9, "disagree": 0, "too_close_to_tell": 1}, "mean_difference": -0.236, "mean_absolute_difference_as_percent_of_the_mean_size": 4.8, "mean_absolute_difference_in_changes_between_members_as_percent_of_their_mean_size": 5.5}, "RPBE against r²SCAN": {"on_each_member's_sign": {"agree": 4, "disagree": 0, "too_close_to_tell": 1}, "on_each_pair's_order": {"agree": 9, "disagree": 0, "too_close_to_tell": 1}, "mean_difference": -1.2, "mean_absolute_difference_as_percent_of_the_mean_size": 24.3, "mean_absolute_difference_in_changes_between_members_as_percent_of_their_mean_size": 12.0}}}]}